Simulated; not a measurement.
{"formula": "BaHfS3", "space_group": "Pnma", "property": "phonon spectrum", "method": {"name": "harmonic phonons by finite displacements in r²SCAN", "program": "The DFT code for the forces and phonopy 4.13 for the interpolation, with our own scripts for the force constants and sums", "known_error": "In our tests of r²SCAN on insulators without moments, the highest optical frequency at Γ, without any longitudinal shift, was typically 1.3% from the measured one (91 crystals) and the entropy at 298 K 1.2% (62), with nine in ten within about 6 and 4%, but one soft polar mode was 30% too low."}, "notes": ["The force constants are from frozen waves at 8 distinct wavevectors, on a superlattice that is at least 14 Å across.", "The LO–TO splitting is from Born charges and ε∞ found by perturbation theory with r²SCAN.", "The sums over the modes are given whether or not the crystal survives to each temperature, and leave out anharmonicity and thermal expansion.", "An instability between the calculated wavevectors could be missed, as could a weak one to a uniform strain.", "The Debye temperature is that of a Debye spectrum with the same mean frequency, and can lie far from the usual one, which rests on the sound waves.", "The dispersion's lines are in the reciprocal axes of the conventional cell, and run from Γ up to the wave that doubles the primitive cell. A point with * is interpolated, which is least sure for the lowest branches, and can make a real mode imaginary. At ζ = 0 the longitudinal modes have their shift for that direction.", "Wavevectors q are in the reciprocal axes of the conventional cell.", "The values leave out spin–orbit coupling.", "The remaining notes are on the crystal's structure and ground state.", "The gap in r²SCAN is typically 20 to 30% too narrow, by our tests.", "With spin–orbit coupling a gap in r²SCAN is usually too narrow, so it needn't be nearer the real one than the gap without."], "caution": "The crystal's structure or ground state is in some doubt; see the notes after the results.", "structure": {"cell": {"a": 7.059, "b": 9.96, "c": 7.012}, "sites": [["Ba", "4c", 0.0412, 0.25, 0.4917], ["Hf", "4a", 0, 0, 0], ["S", "4c", 0.4961, 0.25, 0.5591], ["S", "8d", 0.2144, 0.5308, 0.7147]], "relaxed_in": "r²SCAN", "starting_structure": "a calculated one from the Materials Project"}, "values": {"has_imaginary_modes": false, "highest_frequency_cm-1": 434, "optical_frequencies_at_gamma_cm-1": [47, 49, 55, 57, 60, 61, 64, 64, 65, 70, 70, 77, 78, 79, 81, 88, 96, 111, 114, 115, 116, 120, 128, 134, 134, 140, 145, 148, 149, 154, 165, 166, 167, 169, 169, 178, 179, 179, 188, 197, 210, 216, 221, 221, 229, 291, 293, 297, 298, 298, 298, 305, 305, 310, 399, 415, 434], "frequencies_at_zone_boundary_cm-1": {"q = (1/2, 0, 1/2)": [35, 35, 48, 48, 51, 51, 56, 56, 59, 59, 66, 66, 66, 66, 67, 67, 68, 68, 122, 122, 123, 123, 123, 123, 132, 132, 145, 145, 151, 151, 158, 158, 166, 166, 177, 177, 183, 183, 187, 187, 191, 191, 192, 192, 222, 222, 229, 229, 288, 288, 296, 296, 300, 300, 307, 307, 394, 394, 418, 418], "q = (0, 1/2, 0)": [36, 36, 36, 36, 62, 62, 63, 63, 65, 65, 68, 68, 72, 72, 76, 76, 98, 98, 105, 105, 108, 108, 113, 113, 127, 127, 129, 129, 145, 145, 152, 152, 157, 157, 167, 167, 167, 167, 174, 174, 202, 202, 211, 211, 220, 220, 223, 223, 294, 294, 298, 298, 303, 303, 304, 304, 393, 393, 426, 426], "q = (0, 1/2, 1/2)": [37, 37, 49, 49, 54, 54, 62, 62, 66, 66, 68, 68, 100, 100, 107, 107, 108, 108, 114, 114, 120, 120, 121, 121, 122, 122, 127, 127, 131, 131, 140, 140, 156, 156, 159, 159, 180, 180, 183, 183, 196, 196, 201, 201, 225, 225, 226, 226, 299, 299, 301, 301, 305, 305, 305, 305, 411, 411, 413, 413], "q = (0, 0, 1/2)": [42, 42, 46, 46, 54, 54, 58, 58, 63, 63, 68, 68, 75, 75, 103, 103, 106, 106, 109, 109, 117, 117, 125, 125, 126, 126, 129, 129, 148, 148, 154, 154, 155, 155, 163, 163, 169, 169, 185, 185, 198, 198, 198, 198, 225, 225, 228, 228, 296, 296, 299, 299, 304, 304, 305, 305, 400, 400, 420, 420], "q = (1/2, 1/2, 0)": [45, 45, 45, 45, 59, 59, 59, 59, 68, 68, 68, 68, 102, 102, 102, 102, 113, 113, 113, 113, 122, 122, 122, 122, 126, 126, 126, 126, 133, 133, 133, 133, 157, 157, 157, 157, 188, 188, 188, 188, 199, 199, 199, 199, 219, 219, 219, 219, 303, 303, 303, 303, 306, 306, 306, 306, 412, 412, 412, 412], "q = (1/2, 1/2, 1/2)": [46, 46, 46, 46, 50, 50, 50, 50, 60, 60, 60, 60, 69, 69, 69, 69, 116, 116, 116, 116, 124, 124, 124, 124, 141, 141, 141, 141, 156, 156, 156, 156, 166, 166, 166, 166, 179, 179, 179, 179, 195, 195, 195, 195, 225, 225, 225, 225, 292, 292, 292, 292, 308, 308, 308, 308, 408, 408, 408, 408], "q = (1/2, 0, 0)": [47, 47, 50, 50, 55, 55, 58, 58, 58, 58, 70, 70, 74, 74, 103, 103, 105, 105, 112, 112, 119, 119, 124, 124, 124, 124, 132, 132, 147, 147, 152, 152, 157, 157, 165, 165, 171, 171, 186, 186, 197, 197, 207, 207, 215, 215, 225, 225, 298, 298, 300, 300, 304, 304, 310, 310, 399, 399, 419, 419]}, "dispersion_cm-1": {"(ζ, 0, 0)": {"ζ = 0": [0, 0, 0, 47, 49, 55, 57, 60, 61, 64, 64, 65, 70, 76, 77, 78, 79, 81, 88, 96, 111, 115, 116, 120, 126, 134, 134, 140, 142, 148, 149, 152, 165, 166, 167, 169, 169, 178, 179, 179, 188, 196, 208, 210, 216, 221, 227, 229, 291, 293, 298, 298, 298, 305, 305, 310, 379, 399, 415, 434], "ζ = 1/4*": [29, 30, 46, 50, 53, 55, 58, 59, 63, 65, 68, 71, 72, 75, 77, 78, 83, 101, 102, 103, 114, 121, 123, 124, 125, 132, 141, 142, 145, 147, 147, 154, 161, 162, 165, 167, 168, 169, 178, 186, 192, 195, 209, 212, 212, 218, 226, 227, 295, 295, 298, 300, 302, 304, 307, 310, 385, 404, 411, 431], "ζ = 1/2": [47, 47, 50, 50, 55, 55, 58, 58, 58, 58, 70, 70, 74, 74, 103, 103, 105, 105, 112, 112, 119, 119, 124, 124, 124, 124, 132, 132, 147, 147, 152, 152, 157, 157, 165, 165, 171, 171, 186, 186, 197, 197, 207, 207, 215, 215, 225, 225, 298, 298, 300, 300, 304, 304, 310, 310, 399, 399, 419, 419]}, "(0, ζ, 0)": {"ζ = 0": [0, 0, 0, 47, 51, 55, 57, 60, 61, 64, 64, 65, 70, 75, 77, 78, 79, 81, 88, 96, 111, 114, 116, 120, 128, 131, 134, 140, 145, 148, 149, 154, 159, 165, 167, 169, 169, 178, 179, 179, 188, 197, 210, 216, 218, 221, 221, 229, 292, 293, 297, 298, 298, 298, 305, 310, 384, 399, 415, 434], "ζ = 1/4*": [21, 21, 40, 45, 46, 60, 60, 62, 63, 65, 65, 70, 72, 77, 77, 80, 81, 84, 94, 100, 108, 113, 117, 122, 128, 128, 130, 142, 144, 145, 151, 152, 158, 161, 164, 166, 170, 175, 176, 176, 193, 203, 208, 218, 218, 218, 221, 227, 292, 295, 296, 298, 299, 300, 304, 308, 387, 397, 418, 432], "ζ = 1/2": [36, 36, 36, 36, 62, 62, 63, 63, 65, 65, 68, 68, 72, 72, 76, 76, 98, 98, 105, 105, 108, 108, 113, 113, 127, 127, 129, 129, 145, 145, 152, 152, 157, 157, 167, 167, 167, 167, 174, 174, 202, 202, 211, 211, 220, 220, 223, 223, 294, 294, 298, 298, 303, 303, 304, 304, 393, 393, 426, 426]}, "(0, 0, ζ)": {"ζ = 0": [0, 0, 0, 47, 49, 55, 57, 60, 61, 64, 65, 70, 70, 73, 77, 78, 79, 81, 88, 96, 111, 114, 115, 120, 128, 134, 134, 140, 145, 148, 149, 154, 159, 165, 166, 169, 169, 173, 179, 179, 186, 197, 210, 216, 221, 221, 226, 229, 291, 293, 297, 298, 298, 298, 305, 310, 380, 399, 415, 434], "ζ = 1/4*": [29, 30, 44, 53, 54, 54, 56, 61, 61, 62, 63, 72, 74, 76, 77, 78, 88, 96, 101, 103, 113, 120, 121, 130, 133, 135, 135, 137, 142, 145, 148, 150, 161, 163, 165, 166, 172, 175, 176, 176, 189, 194, 206, 213, 222, 224, 227, 228, 292, 295, 298, 299, 301, 301, 304, 309, 386, 405, 411, 431], "ζ = 1/2": [42, 42, 46, 46, 54, 54, 58, 58, 63, 63, 68, 68, 75, 75, 103, 103, 106, 106, 109, 109, 117, 117, 125, 125, 126, 126, 129, 129, 148, 148, 154, 154, 155, 155, 163, 163, 169, 169, 185, 185, 198, 198, 198, 198, 225, 225, 228, 228, 296, 296, 299, 299, 304, 304, 305, 305, 400, 400, 420, 420]}}, "density_of_states": {"bin_width_cm-1": 25, "percent_of_modes": [0, 6, 16, 6, 11, 12, 11, 8, 7, 2, 0, 5, 8, 0, 0, 2, 4, 1]}, "mean_frequency_cm-1": 168, "mean_frequency_by_element_cm-1": {"Ba": 76, "Hf": 113, "S": 218}, "debye_temperature_of_the_mean_frequency_K": 323, "widest_gap_cm-1": 68, "branch_groups": [{"branches": 48, "range_cm-1": [0, 229], "kinetic_energy_percent": {"S": 50, "Ba": 25, "Hf": 25}}, {"branches": 8, "range_cm-1": [288, 311], "kinetic_energy_percent": {"S": 99}}, {"branches": 4, "range_cm-1": [379, 434], "kinetic_energy_percent": {"S": 97}}], "zero_point_energy_meV_per_atom": 31.3, "vibrational_free_energy_meV_per_atom": {"50 K": 30, "100 K": 26, "200 K": 4, "298 K": -28, "600 K": -169, "1000 K": -415}, "vibrational_entropy_J_per_K_mol_atoms": {"50 K": 5.0, "100 K": 13.5, "200 K": 26.8, "298 K": 35.7, "600 K": 52.5, "1000 K": 65.1}, "isochoric_heat_capacity_J_per_K_mol_atoms": {"50 K": 8.6, "100 K": 16.0, "200 K": 21.6, "298 K": 23.3, "600 K": 24.5, "1000 K": 24.8}, "isochoric_specific_heat_at_298_K_J_per_g_K": 0.282, "mean_on_site_force_constant_N_per_m": {"Ba": 57, "Hf": 166, "S": 107}, "rms_displacement_along_one_axis_at_298_K_Å": {"Ba": 0.118, "Hf": 0.083, "S": 0.106}, "rms_displacement_along_one_axis_at_0_K_Å": {"Ba": 0.043, "Hf": 0.033, "S": 0.055}, "rms_displacement_by_axis_at_298_K_Å": {"Ba": {"a": 0.121, "b": 0.111, "c": 0.122}, "Hf": {"a": 0.082, "b": 0.084, "c": 0.084}, "S": {"a": 0.108, "b": 0.105, "c": 0.105}}}, "measured": ["The measured heat capacity is 24.47 J/(K·mol of atoms), at 298 K, by calorimetry (Gibson et al., The Journal of Physical Chemistry C, 2026).", "The measured standard entropy is 36.56 J/(K·mol of atoms), at 298 K, from low-temperature heat capacities (Gibson et al., The Journal of Physical Chemistry C, 2026).", "A measured heat capacity is at constant pressure, and so tends to lie above one at constant volume. It also includes any share of the spins and of the conduction electrons.", "A measured entropy includes any share of the spins and of the conduction electrons, and what expansion adds, which a value at a fixed volume leaves out.", "Measured: heat capacity 122.3 J/(mol K) (powder, 298.15 K, low-temperature calorimetry).", "Measured: heat capacity 122.3 J/(mol K), or 24.47 J/(K·mol of atoms) (powder, 298.15 K, low-temperature calorimetry).", "Measured: standard entropy 182.8 J/(mol K) (powder, 298.15 K, low-temperature calorimetry)."], "ground_state": {"method": "r²SCAN", "program": "dft", "energy_above_hull_meV_per_atom": 0, "magnetic_order": "none"}, "notes_on_the_results": {"notes": ["The optical frequencies at Γ are without the shift of the longitudinal modes, which takes none above the highest.", "The zone's boundary is listed only where a wave doubles the cell. The softest mode there has 55% of its kinetic energy on Ba, 30% on Hf and 15% on S.", "The remaining notes are on the crystal's structure and ground state.", "Learned potentials relaxed some other structures of this formula and put them higher, and DFT didn't calculate them, so one may still be lower."]}, "run_times": {"this_property": ["r²SCAN single point (20 atoms, 64 k-points): 35 s on 4 vCPUs (AMD EPYC).", "r²SCAN single point, 80 runs: from 20 s (20 atoms, 64 k-points) to 1.9 min (40 atoms, 32 k-points) on 16 vCPUs, summing to 55 min.", "r²SCAN DFPT permittivity and Born charges with their ground state (20 atoms, 36 k-points, further k-points of its own for the field's response): 2.1 min on 16 vCPUs (AMD EPYC).", "phonopy, phonon spectrum and thermal properties from given force constants (20 atoms): 4 s on 4 vCPUs (AMD EPYC).", "phonopy, phonon density of states from given force constants (20 atoms): 2 s on 4 vCPUs (AMD EPYC).", "phonopy, phonon dispersion from given force constants (20 atoms): 2 s on 4 vCPUs (AMD EPYC).", "Together these used 15 vCPU-hours."]}}